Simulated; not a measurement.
{"formula": "BaCu2O3", "space_group": "Cmmm", "property": "surface energy and band edges", "of": {"face": "(1 1 1)", "termination": "O, with Cu at 0.43 Å beneath it as cut"}, "method": {"name": "r²SCAN on a slab, with HSE06 for the band edges that are marked so", "program": "dft", "known_error": "Magnets with a gap are untested, and on ten faces of other crystals ionisation energies were on average 0.8 eV too low in r²SCAN and 0.4 eV off in HSE06, and up to 1.7 and 1.1 too low."}, "notes": ["The slab was started in the crystal's magnetic order, and no other was tried at the face.", "The band edges are the crystal's own, and leave out the face's states in the gap.", "The moments are sizes, for each element's outermost atoms, however deep those lie. Each is within a sphere whose radius is about 0.4 of its atom's shortest bond, so a change in that bond at the face changes the value by that alone.", "The cut breaks 12.1 Ba–O (2.78 to 2.80 Å) and 6.0 Cu–O (1.98 Å) bonds per nm², for the two new faces together.", "The slab's atoms weren't shaken in DFT, so any distortion that orders the orbitals at the face may have been missed. In our tests with a U on six faces whose ions have a choice of orbitals, shaking lowered two surface energies, by 12 and 23%.", "The slab is bare and stoichiometric. A learned potential (PET-OMat) chose its cut and starting positions, from which r²SCAN relaxed it, with its middle held. A reconstruction may have been missed.", "The remaining notes are on the crystal's structure and ground state.", "r²SCAN can choose the wrong magnetic order, or give one to a crystal that really has none."], "caution": "The crystal's structure or ground state is in some doubt; see the notes after the results.", "values": {"surface_energy_J_per_m2": 0.65, "ionisation_energy_eV": 4.29, "electron_affinity_eV": 3.3, "ionisation_energy_hse06_eV": 4.89, "electron_affinity_hse06_eV": 2.02, "gap_at_face_eV": 0.66, "filled_surface_states_above_valence_top_eV": 0.13, "empty_surface_states_below_conduction_bottom_eV": 0.19, "tensile_surface_stress_averaged_over_directions_N_per_m": 0.6, "outer_atoms_move_out_from_slab_middle_A": {"O": -0.38}, "moment_within_spheres_of_topmost_atoms_μB": {"Cu": 0.36}, "their_moment_within_spheres_in_the_crystal_μB": {"Cu": 0.5}}, "structure": {"cell": {"a": 3.969, "b": 11.59, "c": 3.893}, "sites": [["Ba", "2a", 0, 0, 0], ["Cu", "4j", 0, 0.3357, 0.5], ["O", "2c", 0.5, 0, 0.5], ["O", "4j", 0, 0.1737, 0.5]], "relaxed_in": "r²SCAN", "starting_structure": "a calculated one, made by putting other elements into a structure from the Materials Project or the Crystallography Open Database and relaxing it with the learned potential PET-OMat", "slab": {"atoms": 36, "thickness_A": 16.2, "surface_cell": {"a": 5.56, "b": 6.13, "gamma": 76.6}}}, "ground_state": {"method": "r²SCAN", "program": "dft", "energy_above_hull_meV_per_atom": 11, "magnetic_order": "antiferromagnetic"}, "notes_on_the_results": {"notes": ["The remaining notes are on the crystal's structure and ground state.", "Without a U, the gap in r²SCAN of a compound with moments on an open d shell can be several times too narrow."]}, "run_times": {"this_property": ["The learned potential PET-OMat, first guess at the structure, which DFT may not use (12 atoms): 13 s on 4 vCPUs (Intel Xeon).", "The learned potential PET-OMat, screening and relaxations of candidate slabs, 3 runs (at most 96 atoms): from 38 s (1 face) to 3.5 min (14 faces) on 16 vCPUs (Intel Xeon), summing to 5.0 min.", "r²SCAN relaxation in a fixed cell, 9 runs (spin-polarised, cell with vacuum): from 42 s (24 atoms, 16 k-points, 7 steps) to 21 min (144 atoms, 14 k-points, 11 steps) on 16 vCPUs (AMD EPYC), summing to 41 min.", "r²SCAN single point, 16 runs (spin-polarised): from 14 s (12 atoms, 180 k-points) to 18 min (144 atoms, 30 k-points, cell with vacuum) on 16 vCPUs (AMD EPYC), summing to 46 min.", "r²SCAN single point with band energies, 4 runs (spin-polarised): from 12 s (12 atoms, 147 k-points, bands at 1 k-point) to 7.7 min (144 atoms, 12 k-points, bands at 14 k-points, cell with vacuum) on 16 vCPUs (AMD EPYC), summing to 11 min.", "r²SCAN single point with band energies (12 atoms, 45 k-points, bands at 1 k-point, spin-polarised): 11 s on 4 vCPUs (AMD EPYC).", "HSE06 single point with band energies (12 atoms, 45 k-points, bands at 6 k-points, spin-polarised): 35 s on 16 vCPUs (AMD EPYC).", "HSE06 single point, 4 runs (spin-polarised, cell with vacuum): from 2.0 min (24 atoms, 9 k-points) to 26 min (96 atoms, 4 k-points) on 16 vCPUs (AMD EPYC), summing to 41 min.", "Together these used 39 vCPU-hours.", "These runs were for 4 cuts of its faces together."]}}